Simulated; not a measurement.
{"formula": "Rb2PtCl6", "space_group": "Fm-3m", "property": "orbital make-up of the electronic states", "method": {"name": "r²SCAN+rVV10, with Löwdin's projections of the states", "program": "our DFT code", "known_error": "In our tests on 61 crystals, our DFT code and VASP agreed within 0.05 eV on a centre and 1 point on a share nine times in ten, but another choice of orbitals often changes a share by 10 to 60% of itself, and typically moves a centre by 0.1 eV, or by 0.3 for an early metal's d and 0.7 for a metal's p."}, "notes": ["Our DFT code projects the states on free atoms' orbitals, made orthogonal by Löwdin's method, and our own script averages over energy, so counts and shares are approximate.", "A shell's centre is the mean energy of the middle 80% of its filled states, over all its element's atoms, and its marks are the means around their 10% and 90% points. Its count includes its share of the bonds, so a formally empty shell has one too.", "Energies are from the valence-band top, and states are counted down to −12 eV, or −17 for Rb 4p and Cl 3p. A shell may have gaps between its marks, so its centre is a mean and needn't be a level. Weight in a distant band can pull a mark far out, and the centre too.", "The shares of the highest filled and the lowest empty state are means over any states that are degenerate with them. Those within 0.3 eV can differ, since a flatter band nearby can outweigh that state.", "The rest of the states lies in shells that aren't named, such as most elements' outer s, or in no orbital, as between the atoms. Most metals' empty p shells aren't projected on, so their neighbours' counts and shares take in part of that weight.", "These states are calculated without spin–orbit coupling, which would split Pt 5d and Rb 4p.", "The remaining notes are on the crystal's structure and ground state.", "In our tests on compounds of Rh, Ir, Pd, Pt or Au with oxygen or a halogen, the gap in r²SCAN+rVV10 was typically 30 to 50% narrower than HSE06's, which may itself be too wide.", "With spin–orbit coupling a gap in r²SCAN+rVV10 is usually too narrow, so it needn't be nearer the real one than the gap without."], "values": {"filled_shells": {"Rb 4p": {"electrons_per_atom": 6.0, "centre_eV": -8.49, "lower_mark_eV": -8.5, "upper_mark_eV": -8.4}, "Pt 5d": {"electrons_per_atom": 8.0, "centre_eV": -3.23, "lower_mark_eV": -4.8, "upper_mark_eV": -0.2}, "Cl 3p": {"electrons_per_atom": 5.4, "centre_eV": -1.65, "lower_mark_eV": -4.4, "upper_mark_eV": -0.3}}, "shares_within_0.3_eV_of_the_valence_band_top_percent": {"Cl 3p": 71, "Pt 5d": 28, "the rest": 1}, "shares_within_0.3_eV_of_the_conduction_band_bottom_percent": {"Cl 3p": 52, "Pt 5d": 41, "the rest": 7}, "shares_of_the_highest_filled_state_percent": {"Cl 3p": 64, "Pt 5d": 35, "the rest": 1}, "shares_of_the_lowest_empty_state_percent": {"Cl 3p": 50, "Pt 5d": 42, "the rest": 8}}, "structure": {"cell": {"a": 9.824}, "sites": [["Rb", "8c", 0.25, 0.25, 0.25], ["Pt", "4a", 0, 0, 0], ["Cl", "24e", 0.2374, 0, 0]], "relaxed_in": "r²SCAN+rVV10", "starting_structure": "a measured one from the Crystallography Open Database"}, "ground_state": {"method": "r²SCAN+rVV10", "program": "our DFT code", "energy_above_hull_meV_per_atom": 0, "magnetic_order": "none"}, "notes_on_the_results": {"notes": ["The highest energy at which Rb 4p holds most of the states is −8.41 eV, and the next band begins 3.25 eV above that."]}, "run_times": {"this_property": ["Our DFT code, r²SCAN+rVV10 single point with density of states (9 atoms, 5×5×5 k-mesh, 10×10×10 k-mesh for the density of states): 10 s on 16 vCPUs (AMD EPYC)."]}}